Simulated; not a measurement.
{"formula": "CsMgSbCl6", "space_group": "P312", "property": "relaxed structure and formation energy", "method": {"name": "r²SCAN+rVV10", "program": "dft"}, "notes": ["A learned potential took the relaxation's first steps, and DFT finished it. No distortion of lower symmetry was looked for, except any that an order of spins or orbitals brings, so the crystal may be unstable against one.", "The values with spin–orbit coupling rest on a further run, with no atom moved. All the others leave it out.", "The hull is built from a list of measured and predicted phases of these elements, in the same method. Most of those were relaxed by a learned potential and then loosely by DFT, which in a few left the potential's cell as it was.", "The formation energy is relative to bcc Cs, hcp Mg, rhombohedral Sb and Cl₂ molecules.", "Our list of phases has no other structure of this formula, so none was compared.", "The gap of a halide in r²SCAN+rVV10 is typically 25 to 35% too narrow, by our tests.", "With spin–orbit coupling a gap in r²SCAN+rVV10 is usually too narrow, so it needn't be nearer the real one than the gap without."], "structure": {"cell": {"a": 6.698, "c": 7.69}, "sites": [["Cs", "1a", 0, 0, 0], ["Mg", "1d", "1/3", "2/3", 0.5], ["Sb", "1f", "2/3", "1/3", 0.5], ["Cl", "6l", 0.0174, 0.3783, 0.6918]], "relaxed_in": "r²SCAN+rVV10", "before_relaxation": {"source": "a calculated one from the Alexandria database", "space_group": "P312", "cell": {"a": 6.844, "c": 7.799}, "sites": [["Cs", "1a", 0, 0, 0], ["Mg", "1d", "1/3", "2/3", 0.5], ["Sb", "1f", "2/3", "1/3", 0.5], ["Cl", "6l", 0.0159, 0.3848, 0.6907]]}}, "values": {"formation_energy_eV_per_atom": -1.74, "energy_above_hull_meV_per_atom": 56, "cohesive_energy_eV_per_atom": 3.21, "band_gap_eV": 3.79, "gap_is_direct": false, "least_direct_gap_eV": 3.86, "density_g_per_cm3": 2.73, "volume_Å3_per_atom": 33.2, "magnetic_order": "none", "formation_energy_with_spin_orbit_eV_per_atom": -1.735, "band_gap_with_spin_orbit_eV": 3.52, "least_direct_gap_with_spin_orbit_eV": 3.53, "dimensions_of_bonding": 3, "is_polar": false, "nearest_neighbours_Å": {"Mg–Cl": 2.51, "Sb–Cl": 2.66, "Cs–Cl": 3.43}, "neighbours": {"Cs": "6 Cl at 3.43 Å [CsCl₆ octahedron, angles 77 to 105°]", "Mg": "6 Cl at 2.51 Å [MgCl₆ octahedron, angles 86 to 96°]", "Sb": "6 Cl at 2.66 Å [SbCl₆ octahedron, angles 80 to 96°]", "Cl": "1 Mg at 2.51 Å, 1 Sb at 2.66 Å and 1 Cs at 3.43 Å"}, "shortest_distances_of_other_pairs_Å": {"Mg–Sb": 3.87}, "lowest_mixture_of_other_formulas": [{"formula": "Cs4MgSb2Cl12", "space_group": "R-3m", "share_of_atoms": 0.452, "formation_energy_eV_per_atom": -1.883, "structure_is_by_analogy": true}, {"formula": "CsSb4Cl13", "space_group": "I-4", "share_of_atoms": 0.286, "formation_energy_eV_per_atom": -1.262, "structure_is_by_analogy": true}, {"formula": "MgCl2", "space_group": "R-3m", "share_of_atoms": 0.262, "formation_energy_eV_per_atom": -2.229, "structure_is_from": "the Materials Project"}], "energy_above_that_mixture_meV_per_atom": 56}, "notes_on_the_results": {"notes": ["Through its 6 Cl, Mg shares edges with 3 Sb. Through its 6 Cl, Sb shares edges with 3 Mg. That count leaves out Cs.", "No moments survive from a start with parallel spins.", "The band gap is indirect, from a point near k = (0.67, −0.33, 0.44) to A. The least direct gap lies at a point near k = (0.33, 0.33, 0.25). Here k is in the reciprocal axes of the conventional cell."], "on_the_method": {"known_error": "On compounds with a large volume per atom in our tests, it missed measured formation enthalpies by 0.06 eV per atom and volumes by 1.7% on average. Its competing phases and elements may have used any of our builds. Put on one zero, their energies agreed within 0.13 meV per atom in nine of ten, but about one magnetic run in fifty ended in another state."}}, "run_times": {"relaxation_and_ground_state": ["The learned potential PET-MAD, first guess at the structure, which DFT may not use (9 atoms): 13 s on 4 vCPUs (AMD EPYC).", "r²SCAN+rVV10 single point, 3 runs (9 atoms): from 5 s (3×3×3 k-mesh) to 16 s (48 k-points, spin-polarised) on 4 vCPUs, summing to 31 s.", "r²SCAN+rVV10 relaxation (9 atoms, 48 k-points, 5 steps): 15 s on 4 vCPUs (Intel Xeon).", "r²SCAN+rVV10 single point with band energies, 2 runs (9 atoms, 48 k-points): 8 s (bands at 17 k-points) and 16 s (bands at 34 k-points) on 4 vCPUs.", "r²SCAN+rVV10+SOC single point with band energies, 2 runs (9 atoms, 3×3×3 k-mesh): 8 s (bands at 11 k-points) and 23 s (with a search for the band edges over many further k-points) on 16 vCPUs (Intel Xeon).", "Together these used 14 vCPU-minutes."]}}